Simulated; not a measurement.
{"formula": "Sr2MgCu4Zn3", "space_group": "P-4m2", "property": "optical response and colour of a metal", "method": {"name": "r²SCAN", "program": "dft", "known_error": "In our tests on 21 metals, its reflectance near 633 nm missed the measured one by 4 percentage points in the median, but by 19 to 28 in copper, TiN and AuAl₂, and in an earlier test by 38 in VN."}, "notes": ["The spectrum is that of independent particles, without local fields or spin–orbit coupling. The free electrons' damping isn't calculated, but taken as 0.1 eV. The transitions between bands are smeared by 0.1 eV, and their lifetimes, which would smooth peaks and dips, are left out.", "A reflectance is a flat surface's at normal incidence, and the colour is that of its mirror reflection in daylight. They and ε are means over polarisations. The film is free-standing and has that mean ε, and the sunlight is AM1.5G. The sphere is far smaller than the wavelength, and a value for a range is a mean over photon energy.", "r²SCAN puts the filled d bands of Cu too high, so any transitions from them begin too low, in a true metal by some tenths of an eV.", "The lowest plasmon is taken as the first energy at which ε₁ rises through zero with an ε₂ under 2, or under 5 if that zero is sharp. The strongest peak of energy loss can lie far higher. Over 8 eV ε₁ often grazes zero, so the plasmon can be many eV wide, and another zero could have counted. Its energy hasn't been tested against measurement."], "structure": {"cell": {"a": 4.331, "c": 10.374}, "sites": [["Sr", "2g", 0, 0.5, 0.2661], ["Mg", "1a", 0, 0, 0], ["Cu", "1c", 0.5, 0.5, 0.5], ["Cu", "1d", 0, 0, 0.5], ["Cu", "2g", 0, 0.5, 0.856], ["Zn", "1b", 0.5, 0.5, 0], ["Zn", "2g", 0, 0.5, 0.6138]], "relaxed_in": "r²SCAN", "starting_structure": "a calculated one from the Alexandria database"}, "values": {"unscreened_plasma_energy_of_free_electrons_eV": 5.37, "least_unscreened_plasma_energy_over_polarisations_eV": 4.83, "polarisation_of_plasmon_and_onset": "across c", "lowest_plasmon_eV": 10.87, "interband_onset_eV": null, "reflectance_percent": {"450 nm": 71, "550 nm": 80, "633 nm": 82, "650 nm": 81}, "permittivity_at_633_nm": {"ε1": -19, "ε2": 10}, "interband_ε2": {"0.5 eV": 77, "0.75 eV": 49, "1 eV": 39, "1.25 eV": 31, "1.5 eV": 20, "2 eV": 8.9, "3 eV": 4.4, "5 eV": 2.9}, "plasmonic_quality_−ε1/ε2_at_633_nm": 1.9, "colour_CIELAB": {"L*": 91, "a*": -2, "b*": 7, "C*": 7}, "sunlight_absorbed_by_an_opaque_piece_percent": 22, "daylight_through_a_10_nm_film_percent": 38, "width_of_hyperbolic_range_eV": 0.0, "absorption_of_a_small_sphere_in_water_um2_per_um3": {"400 to 700 nm": 29, "700 to 1350 nm": 3.0}, "mean_interband_ε2_from_800_to_2500_nm": 41}, "ground_state": {"method": "r²SCAN", "program": "dft", "energy_above_hull_meV_per_atom": 77, "magnetic_order": "none"}, "notes_on_the_results": {"notes": ["The free electrons' plasma energy is 5.37 eV (5.6 across c and 4.8 along c). The plasmon is given for light polarised across c, where the crystal conducts best. With the transitions between bands, the lowest plasmon lies at 10.87 eV, where that polarisation's ε₁ rises through zero and ε₂, with the free electrons' part, is 0.77.", "For light polarised across c, the ε₂ of the transitions between bands is already over 1 at 0.3 eV, the lowest energy that is looked at, so no onset is given. A clear window, in which it stays under 1 just above the plasmon, is looked for only where the plasmon lies under 5 eV.", "At 633 nm, depending on the polarisation, it reflects 80% across c and 84% along c, a contrast of 3 points by the unrounded values.", "The absorption of a small sphere of it in water has no strong, clear peak between 0.5 and 5 eV, but rises to 139 μm² per μm³ by 5 eV. The sphere's plasmon needs ε₁ near −3.5 and a small ε₂."]}, "run_times": {"this_property": ["r²SCAN single point with independent-particle optics (10 atoms, 294 k-points, 147-point k-mesh for the optics, 142 bands, k·p interpolation between the k-points): 91 s on 4 vCPUs (AMD EPYC)."]}}